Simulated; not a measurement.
{"material": "amorphous In₄₈Sn₂₅Ga₁₈Al₉ oxide", "nominal_atomic_percent": {"Al": 3.43, "Ga": 6.86, "In": 18.29, "O": 61.9, "Sn": 9.52}, "how_its_cells_were_made": "The learned potential PET-MAD-S 1.6 cooled 6 melts of about 100 atoms (starting temperature 3700 to 4100 K) at 81 to 89 K/ps, with its pressure corrected to DFT's, to 45% of their starting temperature, and then to 300 K in a few ps. VASP, in r²SCAN+rVV10 without spin, then relaxed each glass's atoms and volume at 0 K. Springs kept the hot anions from pairing. So fast a quench leaves more disorder than a real glass has, and the composition may really crystallise or unmix.", "cell": "Number 1 of 6. One cell's values scatter about the glass's.", "atoms_in_the_cell": {"Al": 3, "Ga": 7, "In": 18, "O": 62, "Sn": 10}, "structure": {"method": "A learned potential's quench, last relaxed in r²SCAN+rVV10 by our DFT code.", "cubic_cell_side_angstrom": 10.859, "positions_angstrom": {"Al": [[8.99, 3.86, 5.69], [5.69, 5.99, 5.22], [4.68, 1.05, 4.07]], "Ga": [[0.28, 8.77, 6.63], [4.73, 0.6, 7.19], [10.18, 3.45, 1.08], [1.29, 2.7, 7.26], [9.15, 8.62, 4.12], [4.89, 3.77, 2.54], [2.28, 10.49, 5.41]], "In": [[10.57, 0.29, 3.7], [1.51, 3.12, 3.99], [4.86, 9.78, 10.25], [2.4, 1.81, 1.33], [2.94, 7.31, 4.47], [9.24, 7.0, 1.45], [0.53, 4.84, 9.06], [7.23, 4.41, 0.1], [4.13, 3.73, 5.96], [1.95, 5.76, 1.58], [7.49, 1.35, 0.27], [8.41, 6.72, 7.67], [3.23, 7.1, 7.62], [3.41, 9.64, 2.25], [6.88, 9.71, 2.68], [10.37, 10.22, 0.74], [8.29, 9.77, 9.04], [7.76, 0.75, 5.96]], "O": [[7.61, 9.42, 4.74], [2.71, 1.96, 10.19], [6.22, 10.43, 6.87], [5.49, 3.46, 9.87], [9.3, 5.62, 6.17], [9.03, 1.41, 4.47], [4.32, 5.49, 8.61], [0.42, 7.12, 0.83], [3.59, 3.82, 1.26], [9.8, 7.01, 3.56], [10.43, 3.42, 7.48], [1.07, 7.24, 5.8], [7.43, 7.66, 2.32], [1.64, 9.89, 7.03], [5.92, 6.09, 0.41], [3.03, 10.31, 0.25], [10.57, 3.92, 4.75], [2.14, 3.43, 5.87], [0.98, 3.41, 1.98], [4.31, 8.04, 9.31], [0.71, 9.67, 9.9], [1.26, 1.11, 4.74], [1.66, 5.59, 3.67], [10.34, 9.54, 5.16], [5.15, 10.11, 3.96], [9.33, 9.74, 2.57], [0.78, 1.24, 8.26], [1.38, 6.93, 8.48], [5.27, 7.52, 4.16], [3.88, 5.9, 5.75], [5.47, 5.3, 3.37], [6.63, 10.71, 9.98], [3.72, 0.84, 2.57], [4.97, 2.39, 7.43], [6.29, 1.65, 4.6], [6.9, 0.76, 2.12], [10.61, 3.15, 10.19], [9.01, 4.95, 1.07], [3.76, 0.73, 5.63], [9.04, 2.18, 1.69], [6.63, 7.15, 6.29], [4.01, 2.92, 3.96], [3.86, 8.56, 6.23], [3.4, 7.21, 2.23], [0.81, 0.45, 1.88], [6.01, 4.54, 6.26], [6.48, 3.24, 1.72], [9.27, 8.59, 10.75], [2.28, 3.85, 8.31], [3.87, 10.73, 8.57], [9.29, 0.52, 10.26], [2.06, 5.15, 10.53], [7.99, 4.04, 4.25], [2.26, 9.28, 3.96], [9.81, 8.44, 7.9], [5.28, 8.94, 1.38], [7.88, 2.76, 9.57], [8.88, 0.41, 7.68], [9.78, 6.11, 9.31], [7.19, 7.98, 8.89], [7.19, 5.3, 8.84], [8.03, 2.83, 6.86]], "Sn": [[5.48, 6.99, 2.19], [5.74, 6.69, 9.35], [7.69, 2.4, 3.24], [2.08, 0.14, 9.32], [10.84, 5.89, 4.83], [3.52, 3.9, 9.92], [5.76, 8.9, 5.58], [0.04, 7.75, 9.71], [6.52, 3.55, 8.01], [9.66, 1.97, 8.76]]}}, "density": {"method": "The volume that VASP's r²SCAN+rVV10 gave after the learned potential's quench.", "known_error": "It was 4% from the measured density (root mean square) in 45 oxide glasses and dense films.", "g_per_cm3": 6.24}, "thermal_conductivity": {"method": "Calculated by the harmonic theory of Allen and Feldman, in r²SCAN+rVV10 without spin, by our plane-wave PAW DFT code. That relaxed the cell's atoms again at its volume, to 0.003 eV/Å, and found its force constants by perturbation theory, at 500 eV and Γ. They were interpolated to 4×4×4 wavevectors, with the long-ranged forces of the Born charges. A mode's diffusivity sums its couplings to the others by the heat flux, and we gave that sum's delta function a Gaussian's standard deviation of 1.1 meV, which is four spacings of the lower half of the modes. The modes have Bose–Einstein statistics, and the structure is frozen at every temperature. Anharmonicity, the long free paths of sound waves, any electrons' heat and a film's interfaces are left out.", "known_error": "It usually reads low, and it failed its check on films. For about 55 bulk oxide glasses at room temperature, it gave a median 0.8 of the measured value, and 0.65 to 1.1 for eight in ten. About a quarter of those were measured as diffusivities, which we multiplied by our own heat capacities. For 19 oxide and nitride films the median was 0.8 too, but that range was 0.5 to 1.6, and it predicted the changes between one laboratory's films no better than assuming none. In–Zn and In–Ga–Zn oxides read 0.45 to 0.75, and no oxide of Hf or Zr could be checked. Other temperatures are nearly unchecked, and the cold values can be much lower still, as Si₃N₄'s was at 100 K.", "cautions": ["Some of these results are doubtful; see the notes after them."], "at_300_k_w_per_m_k": 0.786, "along_x_y_and_z_at_300_k_w_per_m_k": [0.769, 0.798, 0.79], "by_temperature_w_per_m_k": {"100 K": 0.442, "150 K": 0.58, "200 K": 0.674, "250 K": 0.74, "300 K": 0.786, "400 K": 0.842, "500 K": 0.874, "600 K": 0.892}, "notes_on_the_results": {"cautions": ["In this cell, some interpolated modes away from Γ are imaginary, and are left out."]}}, "dielectric_response": {"method": "Perturbation theory in r²SCAN+rVV10 by our DFT code, on a shifted 2×2×2 mesh, with the ions' part from the harmonic modes at Γ. One soft mode can dominate that part in a cell.", "known_error": "These weren't themselves checked against measurements. In 356 oxide cells both constants were a median 2% above those of a method in VASP, whose static constant erred by about 25% against measured oxides. That one was 1.6 to 1.8 times too high for five of nine films with much La or Zr, and only 0.4 to 0.6 of the four highest measured constants, those of Nb₂O₅, SrTa₂O₆, LaLuO₃ and a bismuth borate.", "electronic_dielectric_constant": 4.14, "static_dielectric_constant": 14.8, "mean_born_charges_e": {"Al": 3.0, "Ga": 2.91, "In": 3.27, "O": -2.07, "Sn": 4.01}}, "run_times": ["r²SCAN+rVV10 relaxation, perturbation theory with a field and Allen–Feldman sums in our DFT code (100 atoms): 589 s on 16 vCPUs (AMD EPYC)."]}